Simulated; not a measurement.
{"formula": "NbFeSb", "space_group": "F-43m", "property": "large polarons", "method": {"name": "r²SCAN, by Fröhlich's model and Feynman's solution of it, from the band masses, the Born charges and the vibrations at Γ", "program": "dft", "known_error": "In our tests on six simple semiconductors and halides, the electrons' coupling lay within 20% of the value that follows from measurements in five (listed by Devreese, arXiv:cond-mat/0004497) and was half of it in CuCl (whose measured phonon we took from memory), and holes, edges of d or f bands and compounds of Pb, Bi or Po weren't tested."}, "notes": ["Spin–orbit coupling is left out. Where the edge is made of the p, d or f levels of Sb, it can change a mass severalfold, and the other values change with the mass.", "Masses are in electron masses, at the polar phonons' energy from each band edge, and α is the Fröhlich coupling. The model leaves out short-range forces, which can trap a carrier whatever its α."], "caution": "Some of these results are doubtful; see the notes after them.", "structure": {"cell": {"a": 5.925}, "sites": [["Nb", "4a", 0, 0, 0], ["Fe", "4c", 0.25, 0.25, 0.25], ["Sb", "4b", 0.5, 0.5, 0.5]], "relaxed_in": "r²SCAN", "starting_structure": "a calculated one from the Materials Project"}, "values": {"electron_frohlich_coupling": 0.216, "electron_polaron_binding_meV": 9.5, "electron_polaron_mass_m_e": 0.35, "hole_frohlich_coupling": 0.364, "hole_polaron_binding_meV": 16, "hole_polaron_mass_m_e": 1.1, "mean_longitudinal_polar_phonon_meV": 44}, "ground_state": {"method": "r²SCAN", "program": "dft", "energy_above_hull_meV_per_atom": 0, "magnetic_order": "none"}, "notes_on_the_results": {"notes": ["ε∞ is 22.03 and ε₀ is 40.9, and 1/ε∞ − 1/ε₀, as a mean over directions, is 0.0209. The longitudinal polar modes that screen most lie at about 44 meV.", "Electrons, at X: the conductivity mass is 0.33, and α uses ⟨√m⟩² = 0.34. Summed over the polar modes, α is 0.22, and with a mean phonon of 44 meV the length √(ħ/2mω) is 15.9 Å. The polaron is bound by 9.5 meV, and its mass is 0.35.", "Holes, at L: the conductivity mass is 1.0, and α uses ⟨√m⟩² = 0.98, over 2 bands. Summed over the polar modes, α is 0.36, and with a mean phonon of 44 meV the length √(ħ/2mω) is 9.4 Å. The polaron is bound by 16.1 meV, and its mass is 1.1.", "With so narrow a calculated gap, ε∞ and a light band's mass can be far off, and the polarons' values with them.", "The remaining notes are on the crystal's structure and ground state.", "Without spin–orbit coupling, a narrow gap in r²SCAN of a compound of Sb, Te, Hg or Tl can be too wide as well as too narrow."]}, "run_times": {"this_property": ["r²SCAN DFPT Γ-point phonons, permittivity and Born charges with their ground state (3 atoms, 432 k-points, 432-point k-mesh for the density and further k-points of its own for the field's response): 15 s on 4 vCPUs (AMD EPYC).", "r²SCAN single point with band energies, 2 runs (3 atoms, 432 k-points): 5 s (bands at 35 k-points) and 6 s (bands at 56 k-points) on 4 vCPUs (AMD EPYC).", "Together these used 1.7 vCPU-minutes."]}}